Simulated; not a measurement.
{"formula": "Sr2Pt4ZnGa3", "space_group": "P-4m2", "property": "Bader charges", "method": {"name": "r²SCAN, with Bader's analysis of the density", "program": "our DFT code", "known_error": "In our tests on over 100 crystals, our DFT code's and VASP's mean charges of an element differed by 0.01 e in the median, and by about 0.3 e at most, in perchlorates, where our DFT code's match a calculation with all the electrons."}, "notes": ["Sites are numbered by element in the order of the structure's list, and are given only where an element's atoms differ by 0.05 e or more.", "A Bader charge is not an oxidation state: in a salt it's usually smaller, and in an alloy it also counts how the atoms share the space.", "Our own script averages the atoms' charges, and gives any maximum of the density on a bond between two like atoms of a non-metal or metalloid to those atoms.", "Electrons between the atoms, as in an electride, count as an atom's unless the density has a maximum there.", "The values leave out spin–orbit coupling."], "values": {"mean_charges_e": {"Sr": 1.44, "Pt": -1.18, "Zn": 0.37, "Ga": 0.49}, "charges_of_unlike_sites_e": {"Pt1": -0.99, "Pt2": -0.99, "Pt3": -1.38, "Ga1": 0.45, "Ga2": 0.51}, "mean_basin_volumes_Å3": {"Sr": 17.8, "Pt": 25.7, "Zn": 14.3, "Ga": 14.7}}, "structure": {"cell": {"a": 4.378, "c": 10.264}, "sites": [["Sr", "2g", 0, 0.5, 0.2488], ["Pt", "1a", 0, 0, 0], ["Pt", "1b", 0.5, 0.5, 0], ["Pt", "2g", 0, 0.5, 0.6304], ["Zn", "1c", 0.5, 0.5, 0.5], ["Ga", "1d", 0, 0, 0.5], ["Ga", "2g", 0, 0.5, 0.8758]], "relaxed_in": "r²SCAN", "starting_structure": "a calculated one from the Alexandria database"}, "ground_state": {"method": "r²SCAN", "program": "our DFT code", "energy_above_hull_meV_per_atom": 0, "magnetic_order": "none"}, "run_times": {"this_property": ["Our DFT code, r²SCAN single point with Bader charges (10 atoms, 432 k-points): 38 s on 4 vCPUs (AMD EPYC)."]}}